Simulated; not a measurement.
{"material": "HfNi₂Si₂ on GaSb(110)", "family": "metallic compounds on III–V and II–VI semiconductors", "design": {"semiconductor": "GaSb", "face": "(110)", "contact": "HfNi2Si2"}, "name": "HfNi₂Si₂ on GaSb(110)", "semiconductor": "GaSb", "semiconductor_face": "(110)", "contact": "HfNi2Si2", "contact_structure": "relaxed from COD 1539240", "contact_space_group": "I4/mmm", "spin": "none, so any magnetic order is left out", "terminating_element": null, "segregated_element": null, "method": "Periodic cells of alternating semiconductor and contact, each with two interfaces and its own orientation of the contact, which takes the strain. The learned potential PET-MAD chose each cell's endings and arrangement. Our DFT code then relaxed all but the semiconductor's middle in r²SCAN (PAW, 480 eV). A barrier joins r²SCAN's Fermi level to the bulk's HSE06 band edges through the electrostatic potential in that middle, with spin–orbit coupling in the valence edge. It and the interface energy are means of the cell's two interfaces. The interface energy is against the bulk semiconductor and the strained contact, whose strain energy is the learned potential's, at the chemical potentials given, and against the pure element for any added atoms. A relaxation has settled once its forces are under 0.12 eV/Å and the next step promises under 0.03 eV, or once they are under 0.35 eV/Å and two steps have gained under 0.03 eV.", "check_against_measurements": {"summary": "This method failed its comparison with measurements on such contacts. Against 47 published barriers of cleanly laid contacts on III–V crystals, nearly all pure metals and two on an antimony-covered face, it was 0.30 eV off (root mean square), and 0.19 eV too low on average. The difference between two contacts on one crystal was 0.22 eV off, which is worse than the 0.17 eV of predicting none, though the difference between two semiconductors under one metal did beat that. These compounds, the ordered alloys and interface energies are unchecked. So these values are this method's, and aren't known to be a real contact's.", "properties": {}}, "notes": ["every interface is clean and at 0 K; the search lets the outer 3 to 4 Å of each crystal mix, which for a reactive metal can take up most or all of the contact, as that may be only 11 Å thick", "the search is short and can miss the lowest arrangement, and the barriers have no image lowering or band bending", "the k-mesh is shifted to leave out the zone's centre, so states at a band's very edge aren't sampled; a negative barrier means that the Fermi level lies in the band, and its size is rough", "VASP supplied the band edges' small steps from the k-mesh to the true extrema, and the spin–orbit shift"], "electron_barrier_eV": 0.29, "hole_barrier_eV": 0.25, "hse06_band_gap_eV": 0.54, "interface_energy_J_per_m2": 1.2, "values_are": "means over the cells", "cells_without_a_result": 0, "barrier_standard_error_eV": 0.1, "barrier_standard_error_is": "from the 0.14 eV by which such a contact's cells usually scatter", "chemical_potentials_against_the_elements_eV": {"Ga": -0.23, "Sb": -0.23, "Hf": -1.29, "Ni": -0.65, "Si": -0.65}, "cells": [{"contact_face": "(101)", "contact_strains_percent": [2.9, 0.9], "area_angstrom2": 79.8, "formula": "Ga41Hf16Ni28Sb40Si24", "electron_barrier_eV": 0.32, "hole_barrier_eV": 0.22, "interface_energy_J_per_m2": 1.16, "k_mesh": [4, 4, 1], "largest_force_eV_per_angstrom": 0.102, "relaxation_settled": true, "thickest_mixed_layer_angstrom": 0.0, "contact_atoms": 68, "contact_atoms_over_3.6_angstrom_from_the_semiconductors": 44, "structure_from_the_learned_potential": {"lattice_angstrom": [[4.336, 6.132, 0.0], [-8.672, 6.132, 0.0], [-2.133, -1.162, 40.73]], "species": ["Si", "Si", "Si", "Si", "Si", "Si", "Si", "Si", "Ni", "Ni", "Ni", "Ni", "Hf", "Hf", "Hf", "Hf", "Ni", "Ni", "Ni", "Ga", "Sb", "Ga", "Sb", "Ga", "Ga", "Sb", "Sb", "Sb", "Ga", "Sb", "Ga", "Sb", "Ga", "Sb", "Ga", "Sb", "Ga", "Ga", "Sb", "Sb", "Ga", "Sb", "Ga", "Ga", "Sb", "Sb", "Sb", "Sb", "Ga", "Ga", "Ga", "Sb", "Sb", "Sb", "Ga", "Ga", "Ga", "Sb", "Sb", "Sb", "Ga", "Ga", "Ga", "Sb", "Sb", "Sb", "Ga", "Ga", "Ga", "Sb", "Sb", "Sb", "Ga", "Ga", "Ga", "Sb", "Sb", "Sb", "Ga", "Ga", "Ga", "Sb", "Ga", "Ga", "Sb", "Ga", "Sb", "Ga", "Sb", "Ga", "Sb", "Ga", "Sb", "Sb", "Ga", "Sb", "Ga", "Ga", "Sb", "Ga", "Ni", "Hf", "Hf", "Hf", "Hf", "Ni", "Ni", "Ni", "Ni", "Si", "Si", "Si", "Si", "Si", "Si", "Si", "Si", "Ni", "Ni", "Ni", "Ni", "Hf", "Hf", "Hf", "Hf", "Ni", "Ni", "Ni", "Ni", "Si", "Si", "Si", "Si", "Si", "Si", "Si", "Si", "Ni", "Ni", "Ni", "Ni", "Hf", "Hf", "Hf", "Hf", "Ni", "Ni", "Ni", "Ni"], "cartesian_positions_angstrom": [[-3.064, 4.59, -18.644], [-0.905, 7.626, -18.629], [-8.49, 6.096, -18.637], [-6.284, 9.14, -18.626], [-6.719, 4.789, -17.81], [-1.278, 3.312, -17.806], [0.884, 6.366, -17.786], [-4.48, 7.898, -17.634], [0.781, 4.134, -17.436], [-4.663, 5.642, -17.367], [-1.382, 1.081, -17.361], [-2.398, 8.692, -17.273], [-3.828, 2.846, -16.707], [-6.994, 7.324, -16.664], [-4.861, 10.451, -16.637], [-1.646, 5.852, -16.603], [-6.2, 4.441, -15.664], [1.363, 6.045, -15.632], [-0.988, 3.076, -15.607], [1.393, 3.629, -15.222], [-0.639, 0.615, -14.918], [-1.48, 8.296, -14.848], [-4.247, 5.744, -14.817], [-5.323, 8.303, -14.473], [-2.891, 2.25, -14.237], [-0.467, 5.062, -14.069], [-3.542, 10.285, -13.884], [-2.119, 7.797, -12.083], [-4.285, 6.236, -12.026], [-6.454, 7.782, -12.008], [-8.594, 6.18, -11.999], [2.088, 7.578, -11.792], [-0.11, 6.126, -11.644], [-4.315, 4.645, -9.85], [-2.154, 9.259, -9.838], [-4.315, 10.79, -9.781], [-6.448, 9.212, -9.769], [-2.232, 3.037, -9.693], [-0.029, 4.491, -9.637], [-2.163, 7.704, -7.643], [-4.315, 6.133, -7.62], [-6.481, 7.668, -7.598], [-4.321, 12.275, -7.586], [-0.028, 6.133, -7.563], [2.149, 7.634, -7.551], [-4.336, 4.599, -5.42], [-4.336, 10.731, -5.42], [0.0, 4.599, -5.42], [-2.168, 9.198, -5.42], [-6.504, 9.198, -5.42], [-2.168, 3.066, -5.42], [-2.168, 7.665, -3.252], [-6.504, 7.665, -3.252], [-2.168, 1.533, -3.252], [-4.336, 6.132, -3.252], [-4.336, 12.264, -3.252], [0.0, 6.132, -3.252], [-4.336, 4.599, -1.084], [-4.336, 10.731, -1.084], [0.0, 4.599, -1.084], [-2.168, 9.198, -1.084], [-6.504, 9.198, -1.084], [-2.168, 3.066, -1.084], [-2.168, 7.665, 1.084], [-6.504, 7.665, 1.084], [-2.168, 1.533, 1.084], [-4.336, 6.132, 1.084], [4.336, 6.132, 1.084], [0.0, 6.132, 1.084], [-4.336, 4.599, 3.252], [-4.336, 10.731, 3.252], [0.0, 4.599, 3.252], [-2.168, 9.198, 3.252], [-6.504, 9.198, 3.252], [-2.168, 3.066, 3.252], [-2.168, 7.665, 5.42], [-6.504, 7.665, 5.42], [-2.168, 1.533, 5.42], [-4.336, 6.132, 5.42], [4.336, 6.132, 5.42], [0.0, 6.132, 5.42], [-0.001, 4.51, 7.49], [-2.224, 3.063, 7.576], [-2.204, 9.211, 7.578], [-4.376, 4.588, 7.583], [-6.449, 9.202, 7.62], [-4.329, 10.802, 7.69], [0.078, 6.048, 9.593], [-2.136, 7.552, 9.66], [-4.348, 6.078, 9.765], [-2.256, 1.62, 9.781], [-0.003, 0.23, 9.799], [-6.422, 7.749, 9.875], [0.169, 4.376, 11.717], [-2.513, 8.678, 11.996], [-4.222, 4.772, 12.138], [-2.313, 2.882, 12.24], [-6.224, 8.802, 12.394], [4.076, 5.883, 12.433], [-1.409, 6.121, 12.962], [-4.228, 9.671, 13.241], [-0.363, 2.303, 14.09], [1.705, 5.355, 14.112], [-3.767, 7.05, 14.178], [-1.647, 10.084, 14.259], [-2.898, 4.148, 14.688], [-6.16, 8.722, 14.77], [-3.96, 11.709, 14.893], [-0.691, 7.126, 14.954], [1.337, 8.03, 15.0], [-6.268, 6.502, 15.162], [-0.845, 4.885, 15.256], [-4.105, 9.509, 15.441], [3.084, 6.754, 16.082], [0.949, 3.638, 16.111], [-4.453, 5.211, 16.102], [-2.264, 8.243, 16.164], [-0.127, 9.078, 16.472], [0.878, 1.401, 16.501], [-2.37, 6.0, 16.54], [2.983, 4.516, 16.547], [-2.642, 10.845, 17.435], [-1.604, 3.141, 17.389], [-4.858, 7.721, 17.439], [0.577, 6.226, 17.403], [-1.808, 7.91, 18.303], [3.581, 6.399, 18.262], [-3.995, 4.858, 18.266], [1.427, 3.311, 18.277], [0.246, 8.764, 18.692], [-7.359, 7.222, 18.71], [-1.93, 5.688, 18.723], [-5.185, 10.301, 18.72], [2.025, 7.502, 19.499], [-5.563, 5.961, 19.523], [-0.146, 4.421, 19.491], [-3.395, 9.031, 19.485], [-1.319, 9.87, 19.929], [-0.242, 2.196, 19.939], [-3.504, 6.797, 19.946], [1.916, 5.271, 19.933], [-3.727, 11.571, 20.82], [-2.661, 3.913, 20.786], [-5.91, 8.482, 20.801], [-0.488, 6.971, 20.802], [-2.951, 8.71, 21.658], [2.486, 7.164, 21.681], [-5.142, 5.672, 21.733], [0.31, 4.105, 21.679]]}, "structure_relaxed_in_r2scan": {"lattice_angstrom": [[4.336, 6.132, 0.0], [-8.672, 6.132, 0.0], [-2.142, -1.148, 40.724]], "species": ["Si", "Si", "Si", "Si", "Si", "Si", "Si", "Si", "Ni", "Ni", "Ni", "Ni", "Hf", "Hf", "Hf", "Hf", "Ni", "Ni", "Ni", "Ga", "Sb", "Ga", "Sb", "Ga", "Ga", "Sb", "Sb", "Sb", "Ga", "Sb", "Ga", "Sb", "Ga", "Sb", "Ga", "Sb", "Ga", "Ga", "Sb", "Sb", "Ga", "Sb", "Ga", "Ga", "Sb", "Sb", "Sb", "Sb", "Ga", "Ga", "Ga", "Sb", "Sb", "Sb", "Ga", "Ga", "Ga", "Sb", "Sb", "Sb", "Ga", "Ga", "Ga", "Sb", "Sb", "Sb", "Ga", "Ga", "Ga", "Sb", "Sb", "Sb", "Ga", "Ga", "Ga", "Sb", "Sb", "Sb", "Ga", "Ga", "Ga", "Sb", "Ga", "Ga", "Sb", "Ga", "Sb", "Ga", "Sb", "Ga", "Sb", "Ga", "Sb", "Sb", "Ga", "Sb", "Ga", "Ga", "Sb", "Ga", "Ni", "Hf", "Hf", "Hf", "Hf", "Ni", "Ni", "Ni", "Ni", "Si", "Si", "Si", "Si", "Si", "Si", "Si", "Si", "Ni", "Ni", "Ni", "Ni", "Hf", "Hf", "Hf", "Hf", "Ni", "Ni", "Ni", "Ni", "Si", "Si", "Si", "Si", "Si", "Si", "Si", "Si", "Ni", "Ni", "Ni", "Ni", "Hf", "Hf", "Hf", "Hf", "Ni", "Ni", "Ni", "Ni"], "cartesian_positions_angstrom": [[-3.077, 4.579, -18.641], [-0.917, 7.633, -18.629], [-8.498, 6.093, -18.629], [-6.302, 9.138, -18.63], [-6.731, 4.784, -17.796], [-1.294, 3.3, -17.795], [0.877, 6.377, -17.787], [-4.498, 7.899, -17.627], [0.775, 4.133, -17.418], [-4.664, 5.631, -17.351], [-1.387, 1.069, -17.348], [-2.397, 8.682, -17.245], [-3.842, 2.844, -16.699], [-7.001, 7.314, -16.645], [-4.894, 10.453, -16.652], [-1.643, 5.85, -16.622], [-6.187, 4.436, -15.666], [1.35, 6.033, -15.635], [-1.0, 3.108, -15.597], [1.361, 3.625, -15.198], [-0.678, 0.625, -14.902], [-1.446, 8.282, -14.794], [-4.266, 5.804, -14.806], [-5.334, 8.322, -14.459], [-2.891, 2.277, -14.224], [-0.494, 5.097, -14.068], [-3.57, 10.296, -13.903], [-2.102, 7.793, -12.06], [-4.262, 6.2, -12.019], [-6.423, 7.77, -12.008], [-8.599, 6.202, -12.027], [2.073, 7.583, -11.785], [-0.106, 6.108, -11.63], [-4.311, 4.642, -9.83], [-2.162, 9.267, -9.829], [-4.313, 10.81, -9.794], [-6.437, 9.216, -9.777], [-2.234, 3.03, -9.674], [-0.026, 4.475, -9.629], [-2.16, 7.706, -7.642], [-4.316, 6.136, -7.614], [-6.477, 7.677, -7.601], [-4.318, 12.278, -7.588], [-0.025, 6.126, -7.566], [2.154, 7.632, -7.544], [-4.336, 4.599, -5.42], [-4.336, 10.731, -5.42], [0.0, 4.599, -5.42], [-2.168, 9.198, -5.42], [-6.504, 9.198, -5.42], [-2.168, 3.066, -5.42], [-2.168, 7.665, -3.252], [-6.504, 7.665, -3.252], [-2.168, 1.533, -3.252], [-4.336, 6.132, -3.252], [-4.336, 12.264, -3.252], [0.0, 6.132, -3.252], [-4.336, 4.599, -1.084], [-4.336, 10.731, -1.084], [0.0, 4.599, -1.084], [-2.168, 9.198, -1.084], [-6.504, 9.198, -1.084], [-2.168, 3.066, -1.084], [-2.168, 7.665, 1.084], [-6.504, 7.665, 1.084], [-2.168, 1.533, 1.084], [-4.336, 6.132, 1.084], [4.336, 6.132, 1.084], [0.0, 6.132, 1.084], [-4.336, 4.599, 3.252], [-4.336, 10.731, 3.252], [0.0, 4.599, 3.252], [-2.168, 9.198, 3.252], [-6.504, 9.198, 3.252], [-2.168, 3.066, 3.252], [-2.168, 7.665, 5.42], [-6.504, 7.665, 5.42], [-2.168, 1.533, 5.42], [-4.336, 6.132, 5.42], [4.336, 6.132, 5.42], [0.0, 6.132, 5.42], [0.01, 4.518, 7.494], [-2.212, 3.065, 7.574], [-2.201, 9.214, 7.566], [-4.367, 4.589, 7.573], [-6.44, 9.195, 7.622], [-4.328, 10.803, 7.67], [0.064, 6.089, 9.567], [-2.143, 7.592, 9.668], [-4.326, 6.092, 9.743], [-2.236, 1.626, 9.789], [0.021, 0.208, 9.791], [-6.413, 7.744, 9.878], [0.187, 4.446, 11.711], [-2.52, 8.657, 12.031], [-4.204, 4.787, 12.134], [-2.241, 2.947, 12.194], [-6.306, 8.732, 12.426], [4.086, 5.925, 12.433], [-1.443, 6.153, 12.918], [-4.299, 9.681, 13.208], [-0.351, 2.296, 14.108], [1.758, 5.312, 14.106], [-3.78, 7.036, 14.176], [-1.654, 10.113, 14.232], [-2.87, 4.091, 14.694], [-6.141, 8.706, 14.788], [-3.941, 11.691, 14.894], [-0.679, 7.097, 14.928], [1.361, 7.981, 15.035], [-6.254, 6.484, 15.184], [-0.828, 4.872, 15.212], [-4.092, 9.5, 15.408], [3.098, 6.722, 16.087], [0.962, 3.622, 16.115], [-4.434, 5.191, 16.094], [-2.259, 8.23, 16.136], [-0.128, 9.07, 16.434], [0.878, 1.384, 16.486], [-2.352, 5.976, 16.516], [2.999, 4.488, 16.54], [-2.653, 10.832, 17.423], [-1.614, 3.142, 17.363], [-4.845, 7.721, 17.415], [0.577, 6.214, 17.386], [-1.81, 7.91, 18.282], [3.583, 6.379, 18.256], [-3.99, 4.856, 18.256], [1.426, 3.305, 18.273], [0.24, 8.765, 18.665], [-7.365, 7.221, 18.702], [-1.937, 5.691, 18.706], [-5.196, 10.293, 18.722], [2.028, 7.492, 19.492], [-5.557, 5.959, 19.516], [-0.144, 4.413, 19.491], [-3.387, 9.02, 19.48], [-1.321, 9.871, 19.924], [-0.25, 2.193, 19.933], [-3.504, 6.796, 19.943], [1.908, 5.272, 19.939], [-3.73, 11.566, 20.825], [-2.675, 3.91, 20.799], [-5.918, 8.482, 20.822], [-0.509, 6.994, 20.796], [-2.984, 8.731, 21.657], [2.464, 7.176, 21.692], [-5.169, 5.68, 21.744], [0.278, 4.12, 21.687]]}}, {"contact_face": "(001)", "contact_strains_percent": [0.9, -4.9], "area_angstrom2": 79.8, "formula": "Ga38Hf24Ni37Sb38Si36", "electron_barrier_eV": 0.25, "hole_barrier_eV": 0.28, "interface_energy_J_per_m2": 1.23, "rough_electron_barriers_at_the_semiconductors_upper_and_lower_faces_from_the_field_in_its_middle_eV": [0.2, 0.3], "k_mesh": [4, 4, 1], "largest_force_eV_per_angstrom": 0.081, "relaxation_settled": true, "thickest_mixed_layer_angstrom": 0.0, "contact_atoms": 97, "contact_atoms_over_3.6_angstrom_from_the_semiconductors": 74, "structure_from_the_learned_potential": {"lattice_angstrom": [[4.336, 6.132, 0.0], [-8.672, 6.132, 0.0], [3.399, -2.003, 43.386]], "species": ["Ni", "Ni", "Ni", "Ni", "Ni", "Ni", "Ni", "Ni", "Ni", "Ni", "Ni", "Ni", "Si", "Si", "Si", "Si", "Si", "Si", "Hf", "Hf", "Hf", "Hf", "Hf", "Hf", "Ni", "Sb", "Ga", "Ga", "Ga", "Sb", "Sb", "Ga", "Sb", "Ga", "Sb", "Ga", "Ga", "Sb", "Sb", "Ga", "Sb", "Sb", "Sb", "Ga", "Ga", "Ga", "Sb", "Sb", "Sb", "Ga", "Ga", "Ga", "Sb", "Sb", "Sb", "Ga", "Ga", "Ga", "Sb", "Sb", "Sb", "Ga", "Ga", "Ga", "Sb", "Sb", "Sb", "Ga", "Ga", "Ga", "Sb", "Sb", "Sb", "Ga", "Ga", "Ga", "Ga", "Sb", "Ga", "Sb", "Ga", "Sb", "Ga", "Sb", "Sb", "Ga", "Ga", "Sb", "Sb", "Ga", "Ga", "Ga", "Sb", "Sb", "Sb", "Sb", "Sb", "Sb", "Ga", "Ga", "Ga", "Hf", "Hf", "Hf", "Hf", "Hf", "Hf", "Si", "Si", "Si", "Si", "Si", "Si", "Ni", "Ni", "Ni", "Ni", "Ni", "Ni", "Ni", "Ni", "Ni", "Ni", "Ni", "Ni", "Si", "Si", "Si", "Si", "Si", "Si", "Hf", "Hf", "Hf", "Hf", "Hf", "Hf", "Si", "Si", "Si", "Si", "Si", "Si", "Ni", "Ni", "Ni", "Ni", "Ni", "Ni", "Ni", "Ni", "Ni", "Ni", "Ni", "Ni", "Si", "Si", "Si", "Si", "Si", "Si", "Hf", "Hf", "Hf", "Hf", "Hf", "Hf", "Si", "Si", "Si", "Si", "Si", "Si"], "cartesian_positions_angstrom": [[0.213, 6.257, -14.96], [-2.719, 8.332, -14.946], [-1.964, 3.208, -14.936], [-7.739, 7.283, -14.929], [-5.572, 10.347, -14.929], [-4.854, 5.245, -14.914], [2.745, 6.784, -14.878], [-0.16, 8.862, -14.868], [0.555, 3.698, -14.87], [-2.351, 5.741, -14.842], [-3.047, 10.862, -14.824], [-5.217, 7.799, -14.812], [-1.258, 7.291, -13.641], [1.634, 5.242, -13.517], [-6.288, 6.261, -13.492], [-4.134, 9.317, -13.48], [-0.49, 2.169, -13.461], [-3.423, 4.256, -13.429], [1.32, 7.868, -12.772], [-4.509, 11.892, -12.684], [-0.877, 4.651, -12.624], [-6.672, 8.847, -12.604], [-1.612, 9.827, -12.554], [-3.777, 6.764, -12.499], [-4.233, 9.315, -11.279], [-1.055, 7.152, -11.081], [-6.554, 6.448, -11.051], [1.76, 5.818, -11.03], [-2.412, 2.887, -10.285], [-4.498, 4.881, -10.009], [-4.438, 11.294, -9.838], [-6.035, 8.67, -9.848], [0.253, 4.041, -9.79], [-2.454, 9.102, -9.773], [-2.243, 1.682, -7.724], [0.077, 6.016, -7.703], [-4.33, 6.075, -7.595], [-2.139, 7.609, -7.581], [-6.428, 7.627, -7.491], [-0.07, 0.193, -7.444], [-4.336, 4.599, -5.42], [-4.336, 10.731, -5.42], [0.0, 4.599, -5.42], [-2.168, 9.198, -5.42], [-6.504, 9.198, -5.42], [-2.168, 3.066, -5.42], [-2.168, 7.665, -3.252], [-6.504, 7.665, -3.252], [-2.168, 1.533, -3.252], [-4.336, 6.132, -3.252], [-4.336, 12.264, -3.252], [0.0, 6.132, -3.252], [-4.336, 4.599, -1.084], [-4.336, 10.731, -1.084], [0.0, 4.599, -1.084], [-2.168, 9.198, -1.084], [-6.504, 9.198, -1.084], [-2.168, 3.066, -1.084], [-2.168, 7.665, 1.084], [-6.504, 7.665, 1.084], [-2.168, 1.533, 1.084], [-4.336, 6.132, 1.084], [4.336, 6.132, 1.084], [0.0, 6.132, 1.084], [-4.336, 4.599, 3.252], [-4.336, 10.731, 3.252], [0.0, 4.599, 3.252], [-2.168, 9.198, 3.252], [-6.504, 9.198, 3.252], [-2.168, 3.066, 3.252], [-2.168, 7.665, 5.42], [-6.504, 7.665, 5.42], [-2.168, 1.533, 5.42], [-4.336, 6.132, 5.42], [4.336, 6.132, 5.42], [0.0, 6.132, 5.42], [-2.174, 9.211, 7.546], [-4.343, 4.59, 7.556], [-2.181, 3.041, 7.606], [-4.32, 10.755, 7.611], [-6.493, 9.209, 7.613], [-0.018, 4.583, 7.629], [-4.341, 6.177, 9.666], [-2.18, 7.658, 9.68], [2.144, 7.566, 9.749], [-8.621, 6.189, 9.767], [-0.052, 6.063, 9.858], [-6.468, 7.747, 9.855], [-4.277, 4.395, 11.622], [-2.284, 9.328, 11.702], [-2.145, 2.805, 11.993], [2.245, 3.257, 12.011], [-4.292, 10.998, 12.048], [-0.106, 4.52, 12.106], [-2.217, 7.958, 13.947], [-4.015, 5.718, 14.08], [-2.378, 1.776, 14.576], [-6.17, 8.926, 14.704], [-3.899, 11.912, 14.725], [-0.466, 5.053, 14.768], [-1.282, 10.051, 15.026], [-0.659, 7.408, 16.36], [-5.831, 6.371, 16.372], [-2.916, 4.214, 16.379], [-3.659, 9.346, 16.389], [0.009, 2.206, 16.393], [2.164, 5.315, 16.4], [-3.253, 6.81, 17.194], [-0.367, 4.77, 17.221], [-3.999, 11.912, 17.258], [1.814, 7.84, 17.376], [-1.107, 9.907, 17.394], [-6.162, 8.882, 17.412], [-4.332, 5.313, 18.624], [-2.191, 8.334, 18.623], [-1.441, 3.261, 18.63], [0.698, 6.295, 18.63], [-7.25, 7.326, 18.652], [-5.072, 10.408, 18.664], [-1.813, 5.8, 18.66], [-4.68, 7.824, 18.715], [1.044, 3.778, 18.724], [3.262, 6.807, 18.728], [-2.566, 10.926, 18.74], [0.352, 8.869, 18.754], [-5.788, 6.311, 19.986], [-2.892, 4.284, 19.974], [-0.016, 2.227, 19.989], [-3.62, 9.37, 19.986], [-0.744, 7.322, 19.977], [2.148, 5.296, 19.99], [-3.989, 11.932, 21.127], [-1.093, 9.887, 21.127], [1.791, 7.848, 21.122], [-6.155, 8.867, 21.124], [-3.265, 6.822, 21.122], [-0.374, 4.778, 21.12], [-5.794, 6.311, 22.277], [-2.903, 4.268, 22.269], [-0.013, 2.224, 22.278], [-3.626, 9.376, 22.277], [-0.737, 7.332, 22.271], [2.152, 5.289, 22.279], [-2.541, 10.909, 23.533], [0.349, 8.866, 23.525], [3.239, 6.822, 23.532], [-4.708, 7.843, 23.532], [-1.819, 5.799, 23.528], [1.07, 3.757, 23.532], [-7.239, 7.333, 23.641], [-4.347, 5.288, 23.637], [-1.459, 3.247, 23.637], [-5.071, 10.4, 23.639], [-2.179, 8.354, 23.637], [0.707, 6.312, 23.638], [-3.988, 11.933, 24.893], [-1.092, 9.886, 24.892], [1.793, 7.846, 24.889], [-6.156, 8.867, 24.891], [-3.262, 6.82, 24.894], [-0.376, 4.778, 24.895], [2.149, 5.293, 26.039], [-3.624, 9.374, 26.041], [-0.736, 7.33, 26.037], [-0.018, 2.226, 26.051], [-5.791, 6.307, 26.046], [-2.903, 4.268, 26.037], [-3.992, 11.939, 27.182], [-1.083, 9.875, 27.184], [1.782, 7.857, 27.177], [-6.164, 8.869, 27.18], [-3.254, 6.811, 27.188], [-0.387, 4.778, 27.189]]}, "structure_relaxed_in_r2scan": {"lattice_angstrom": [[4.336, 6.132, 0.0], [-8.672, 6.132, 0.0], [3.402, -2.004, 43.381]], "species": ["Ni", "Ni", "Ni", "Ni", "Ni", "Ni", "Ni", "Ni", "Ni", "Ni", "Ni", "Ni", "Si", "Si", "Si", "Si", "Si", "Si", "Hf", "Hf", "Hf", "Hf", "Hf", "Hf", "Ni", "Sb", "Ga", "Ga", "Ga", "Sb", "Sb", "Ga", "Sb", "Ga", "Sb", "Ga", "Ga", "Sb", "Sb", "Ga", "Sb", "Sb", "Sb", "Ga", "Ga", "Ga", "Sb", "Sb", "Sb", "Ga", "Ga", "Ga", "Sb", "Sb", "Sb", "Ga", "Ga", "Ga", "Sb", "Sb", "Sb", "Ga", "Ga", "Ga", "Sb", "Sb", "Sb", "Ga", "Ga", "Ga", "Sb", "Sb", "Sb", "Ga", "Ga", "Ga", "Ga", "Sb", "Ga", "Sb", "Ga", "Sb", "Ga", "Sb", "Sb", "Ga", "Ga", "Sb", "Sb", "Ga", "Ga", "Ga", "Sb", "Sb", "Sb", "Sb", "Sb", "Sb", "Ga", "Ga", "Ga", "Hf", "Hf", "Hf", "Hf", "Hf", "Hf", "Si", "Si", "Si", "Si", "Si", "Si", "Ni", "Ni", "Ni", "Ni", "Ni", "Ni", "Ni", "Ni", "Ni", "Ni", "Ni", "Ni", "Si", "Si", "Si", "Si", "Si", "Si", "Hf", "Hf", "Hf", "Hf", "Hf", "Hf", "Si", "Si", "Si", "Si", "Si", "Si", "Ni", "Ni", "Ni", "Ni", "Ni", "Ni", "Ni", "Ni", "Ni", "Ni", "Ni", "Ni", "Si", "Si", "Si", "Si", "Si", "Si", "Hf", "Hf", "Hf", "Hf", "Hf", "Hf", "Si", "Si", "Si", "Si", "Si", "Si"], "cartesian_positions_angstrom": [[0.193, 6.262, -14.968], [-2.736, 8.349, -14.974], [-1.976, 3.212, -14.922], [-7.737, 7.288, -14.92], [-5.554, 10.342, -14.958], [-4.855, 5.247, -14.913], [2.745, 6.784, -14.866], [-0.171, 8.859, -14.869], [0.555, 3.702, -14.862], [-2.357, 5.739, -14.834], [-3.042, 10.87, -14.824], [-5.215, 7.807, -14.806], [-1.298, 7.304, -13.639], [1.653, 5.236, -13.534], [-6.279, 6.264, -13.499], [-4.133, 9.318, -13.479], [-0.5, 2.174, -13.44], [-3.432, 4.26, -13.408], [1.262, 7.846, -12.795], [-4.489, 11.881, -12.714], [-0.855, 4.7, -12.639], [-6.66, 8.852, -12.605], [-1.634, 9.812, -12.577], [-3.783, 6.771, -12.486], [-4.209, 9.304, -11.253], [-1.055, 7.152, -11.05], [-6.559, 6.447, -11.051], [1.802, 5.849, -11.045], [-2.382, 2.854, -10.3], [-4.501, 4.881, -9.992], [-4.434, 11.312, -9.86], [-6.023, 8.656, -9.852], [0.274, 4.072, -9.802], [-2.41, 9.153, -9.744], [-2.251, 1.674, -7.724], [0.073, 6.016, -7.694], [-4.335, 6.073, -7.589], [-2.144, 7.613, -7.574], [-6.43, 7.633, -7.494], [-0.068, 0.197, -7.443], [-4.336, 4.599, -5.42], [-4.336, 10.731, -5.42], [0.0, 4.599, -5.42], [-2.168, 9.198, -5.42], [-6.504, 9.198, -5.42], [-2.168, 3.066, -5.42], [-2.168, 7.665, -3.252], [-6.504, 7.665, -3.252], [-2.168, 1.533, -3.252], [-4.336, 6.132, -3.252], [-4.336, 12.264, -3.252], [0.0, 6.132, -3.252], [-4.336, 4.599, -1.084], [-4.336, 10.731, -1.084], [0.0, 4.599, -1.084], [-2.168, 9.198, -1.084], [-6.504, 9.198, -1.084], [-2.168, 3.066, -1.084], [-2.168, 7.665, 1.084], [-6.504, 7.665, 1.084], [-2.168, 1.533, 1.084], [-4.336, 6.132, 1.084], [4.336, 6.132, 1.084], [0.0, 6.132, 1.084], [-4.336, 4.599, 3.252], [-4.336, 10.731, 3.252], [0.0, 4.599, 3.252], [-2.168, 9.198, 3.252], [-6.504, 9.198, 3.252], [-2.168, 3.066, 3.252], [-2.168, 7.665, 5.42], [-6.504, 7.665, 5.42], [-2.168, 1.533, 5.42], [-4.336, 6.132, 5.42], [4.336, 6.132, 5.42], [0.0, 6.132, 5.42], [-2.169, 9.208, 7.55], [-4.344, 4.602, 7.561], [-2.19, 3.042, 7.612], [-4.311, 10.765, 7.624], [-6.49, 9.218, 7.619], [-0.022, 4.589, 7.641], [-4.34, 6.187, 9.671], [-2.181, 7.67, 9.687], [2.135, 7.56, 9.745], [-8.614, 6.207, 9.783], [-0.066, 6.058, 9.882], [-6.459, 7.771, 9.862], [-4.278, 4.405, 11.614], [-2.29, 9.342, 11.714], [-2.16, 2.805, 11.985], [2.265, 3.28, 12.021], [-4.279, 11.044, 12.096], [-0.105, 4.51, 12.136], [-2.136, 7.923, 13.918], [-4.016, 5.724, 14.076], [-2.363, 1.696, 14.588], [-6.175, 8.88, 14.697], [-3.9, 11.887, 14.782], [-0.577, 5.008, 14.763], [-1.296, 10.06, 14.99], [-0.649, 7.427, 16.335], [-5.834, 6.351, 16.348], [-2.928, 4.198, 16.355], [-3.652, 9.357, 16.36], [0.014, 2.211, 16.372], [2.161, 5.292, 16.366], [-3.257, 6.811, 17.167], [-0.371, 4.784, 17.226], [-4.007, 11.92, 17.301], [1.824, 7.84, 17.357], [-1.098, 9.897, 17.372], [-6.151, 8.877, 17.399], [-4.331, 5.311, 18.588], [-2.19, 8.332, 18.588], [-1.445, 3.269, 18.59], [0.696, 6.306, 18.589], [-7.238, 7.328, 18.622], [-5.068, 10.399, 18.636], [-1.822, 5.809, 18.649], [-4.674, 7.816, 18.702], [1.046, 3.778, 18.701], [3.25, 6.811, 18.734], [-2.556, 10.913, 18.73], [0.359, 8.864, 18.749], [-5.783, 6.307, 19.964], [-2.893, 4.285, 19.952], [-0.014, 2.233, 19.952], [-3.619, 9.363, 19.963], [-0.744, 7.322, 19.957], [2.142, 5.289, 19.955], [-3.986, 11.935, 21.123], [-1.094, 9.888, 21.128], [1.797, 7.848, 21.118], [-6.155, 8.866, 21.112], [-3.263, 6.822, 21.117], [-0.379, 4.777, 21.114], [-5.794, 6.316, 22.269], [-2.9, 4.27, 22.259], [-0.008, 2.226, 22.263], [-3.626, 9.377, 22.265], [-0.733, 7.33, 22.263], [2.153, 5.288, 22.262], [-2.544, 10.913, 23.509], [0.35, 8.868, 23.502], [3.241, 6.821, 23.497], [-4.71, 7.848, 23.51], [-1.817, 5.8, 23.506], [1.074, 3.757, 23.5], [-7.239, 7.336, 23.653], [-4.347, 5.29, 23.638], [-1.454, 3.248, 23.638], [-5.07, 10.401, 23.644], [-2.179, 8.356, 23.637], [0.711, 6.312, 23.644], [-3.988, 11.934, 24.887], [-1.094, 9.891, 24.879], [1.798, 7.848, 24.872], [-6.155, 8.871, 24.885], [-3.265, 6.822, 24.881], [-0.372, 4.776, 24.882], [2.154, 5.298, 26.041], [-3.622, 9.372, 26.049], [-0.738, 7.335, 26.026], [-0.018, 2.224, 26.047], [-5.792, 6.309, 26.052], [-2.903, 4.272, 26.039], [-3.986, 11.938, 27.192], [-1.075, 9.886, 27.184], [1.786, 7.866, 27.17], [-6.168, 8.863, 27.184], [-3.255, 6.808, 27.188], [-0.386, 4.774, 27.188]]}}], "notes_on_the_results": {"notes": ["the chemical potentials given are in the middle of the range that the two crystals allow; the search could add or remove atoms at those, as if from a reservoir, and the interface energy includes what that gained; had the two crystals been their only source, with pure elements left over, the same cells would give about 2.4 J/m², or less if those elements reacted in turn", "the calculated gap is 0.2 to 0.4 eV narrower than the measured one"]}, "run_times": ["structure search with the learned potential PET-MAD, 4 runs (109 to 202 atoms): 443 to 1,005 s each on 16 vCPUs (AMD EPYC, Intel Xeon).", "r²SCAN relaxation in our DFT code, 2 runs (149 to 173 atoms): 259 to 270 s each on 16 vCPUs (AMD EPYC, Intel Xeon).", "r²SCAN single point in our DFT code (149 atoms): 1,053 s on 60 vCPUs (AMD EPYC).", "r²SCAN single point in our DFT code (173 atoms): 284 s on 60 vCPUs (AMD EPYC)."]}